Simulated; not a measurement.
{"formula": "BaTiO3", "space_group": "P4mm", "property": "relaxed structure and ground state", "method": {"name": "optB86b-vdW", "program": "VASP 6.6.1", "in_general": "The crystal is relaxed with density functional theory in VASP, a plane-wave PAW code, using optB86b-vdW, a nonlocal van der Waals functional, with spin. DFT starts from a learned potential's guess (PET-MAD or PET-OMat) where that lies near the starting structure, and from the starting structure too where the guess goes far. A few collinear magnetic orders are tried wherever a moment survives, and the relaxation keeps the starting symmetry unless such an order lowers it. All this is at 0 K, for perfectly ordered crystals, without zero-point energy, spin–orbit coupling or a Hubbard U. VASP gives the energies, forces and stresses, and our own optimiser moves the atoms and the cell, with the stress corrected for the finite cutoff."}, "structure": {"cell": {"a": 3.977, "c": 4.073}, "sites": [["Ba", "1a", 0, 0, 0], ["Ti", "1b", 0.5, 0.5, 0.4834], ["O", "1b", 0.5, 0.5, 0.0308], ["O", "2c", 0.5, 0, 0.5189]], "relaxed_in": "optB86b-vdW", "starting_structure": "a measured one from the Crystallography Open Database", "before_relaxation": {"space_group": "P4mm", "cell": {"a": 3.99, "c": 4.023}, "sites": [["Ba", "1a", 0, 0, 0], ["Ti", "1b", 0.5, 0.5, 0.478], ["O", "1b", 0.5, 0.5, 0.021], ["O", "2c", 0.5, 0, 0.512]]}}, "values": {"volume_Å3_per_atom": 12.88, "density_g_per_cm3": 6.01, "formation_energy_eV_per_atom": -3.359, "band_gap_eV": 1.85, "least_direct_gap_eV": 2.24, "magnetic_order": "none"}, "measured": ["Measured at 298 K: a = 3.990 Å and c = 4.023 Å (Aimi et al., Journal of the Ceramic Society of Japan, 2020; COD 1559964). The relaxed volume is 0.6% larger. In the measured cell, the relaxed fractional coordinates put every atom within 0.03 Å of its measured place."], "notes_on_the_results": {"notes": ["Relaxed BaTiO₃: space group P4mm, 5 atoms in the primitive cell, 12.88 Å³ per atom, 6.01 g/cm³", "Neighbours: Ba has 12 O (4 at 2.79, 4 at 2.81 and 4 at 2.90 Å) [BaO₁₂ cuboctahedron]. Ti has 6 O (1 at 1.84, 4 at 1.99 and 1 at 2.23 Å) [TiO₆ octahedron, uneven bonds, angles 86 to 94°]. O1 has 2 Ti at 1.84 and 2.23 Å (180° apart) and 4 Ba at 2.81 Å. O2 has 2 Ti at 1.99 Å (172° apart) and 4 Ba (2 at 2.79 and 2 at 2.90 Å). The shortest Ba–Ti distance is 3.43 Å, Ba–Ba 3.98 Å and Ti–Ti 3.98 Å.", "Formation energy: −3.359 eV per atom, from bcc Ba (space group Im-3m), ω-Ti (space group P6/mmm; optB86b-vdW puts this form 11 meV per atom lower than hcp Ti) and O₂ molecules.", "Magnetism: no moments survive from a start with parallel spins.", "Band gap (optB86b-vdW): 1.85 eV, indirect, from A to Γ. The least direct gap is 2.24 eV, at Γ."]}, "run_times": {"this_calculation": ["VASP, optB86b-vdW single point (5 atoms, 5×5×5 k-mesh, spin-polarised, light settings): 21 s on 16 vCPUs (AMD EPYC).", "The learned potential PET-OMat, finite-difference Hessian to precondition DFT's relaxation, 3 runs (5 atoms): 7 to 11 s each on 4 vCPUs (AMD EPYC), summing to 26 s.", "VASP, optB86b-vdW relaxation, 3 runs (5 atoms, 3 steps): from 45 s (5×5×5 k-mesh) to 2.8 min (288 k-points) on 16 vCPUs, summing to 4.4 min.", "VASP, optB86b-vdW single point with band energies (5 atoms, 128 k-points, bands at 96 k-points): 23 s on 16 vCPUs (AMD EPYC).", "Together these used 84 vCPU-minutes."]}}